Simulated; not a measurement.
{"property": "adsorption energy", "adsorbate": "HfCp(NMe2)3", "adsorbate_name": "(cyclopentadienyl)tris(dimethylamido)hafnium", "adsorbate_formula": "C11H23HfN3", "surface": "bare RuAl(110)", "series": ["Adsorption of compounds of Hf on bare RuAl(110), changing the ligands", "Adsorption of HfCp(NMe2)3 on bare silicides and aluminides, changing the compound"], "definition": "The energy of the slab with one adsorbate, less those of the relaxed clean slab and the free adsorbate, so that a negative one means binding. It has no zero-point, thermal or spin–orbit term.", "method": "Plane-wave PAW DFT, with a dipole correction and Gaussian smearing of 0.2 eV, extrapolated to none. r²SCAN+rVV10 relaxed the slabs at a cutoff of 570 eV with a shifted 2×2 mesh, and their energies are single points with a Γ-centred 3×3 mesh. rev-vdW-DF2 and vdW-DF2 each relaxed the lowest structure and its references again, with no search of its own (so a looser form may be lower in it) and with the slab scaled to its own lattice, at 510 eV (570 for vdW-DF2). The free adsorbate is in a box, at Γ with 0.01 eV of smearing, relaxed from a conformer that the learned potential OrbMol chose. The DFT code's cutoffs are the middle of a smooth edge, and its single points have its search for lower electronic states. The slab's runs have no spin, though r²SCAN+rVV10 would lower the clean one's free energy at this smearing by 0.04 eV by making it magnetic, which is probably an artefact.", "slab": "The slab was cut from the bulk crystal, with 4 atomic layers. The lowest 2 are held at the bulk's places. Its cell has 32 Ru and 32 Al, and one adsorbate on one side, which is 1.00 per nm².", "search": "The learned potential PET-MAD with D3 and another learned potential proposed poses from 240 starts and 48 further moves. DFT took a few steps in 17 trials, and went on to relax 4. The search was for the whole molecule, and didn't look for its reactions, whose products may lie much lower. A further search with PET-MAD, from 80 more starts, let the molecule's ligands slip on its metal, and DFT's trials include its best whole poses. Starts were put in contact, so a barrier may lie between the gas and a structure here.", "known_errors": "Against 16 measured energies of NH₃ and small organic molecules on Cu, Ag, Au and Pt, r²SCAN+rVV10 failed our check. It missed them by 0.22 eV on average (31% of their mean), always binding too strongly, and changes between like cases by 0.22 eV (42%). The other methods' errors in the energies were 11% in rev-vdW-DF2, 34% in vdW-DF2 and 55% in RPBE (4 cases). None of those adsorbates had Hf. Against the RPA on its own structures, on Cu, Ru, Mo and TiN, r²SCAN+rVV10 bound molecules more strongly by 0.42 eV on average (44%, in 38 cases), and atoms and radicals by 0.45 eV (12%, in 17). rev-vdW-DF2 did so by 21% and 13%. In 70 random cases, two searches that were at least as thorough as this one differed by over 0.05 eV in five (by up to 1.2 eV, or about 50%), and in a sixth only one of them found a minimum with the molecule whole. So a lower structure is missed in a few per cent or more. In 25 cases, 1.3 to 2 times the area moved the energy by 0.02 eV on average (1%), and 0.19 at most. On ten metallic faces two more held layers moved CO's and O's energies by 0.06 eV on average (2%), and by 0.13 at most.", "notes": ["A ligand has slipped or loosened, so that 1 of the molecule's 5 Hf–C bonds are still near a normal length."], "doubts": ["Some of these results are doubtful; see the notes after them."], "adsorption_energy_eV": {"r²SCAN+rVV10": -3.12, "rev-vdW-DF2": -2.77, "vdW-DF2": -0.6}, "agreement": "The 3 functionals agree on the sign. They span 2.52 eV, or 81% of r²SCAN+rVV10's value.", "lower_product_from_another_start": {"about": "So in r²SCAN+rVV10 the whole adsorbate is at best metastable. The barrier to this wasn't calculated and may be high, and other products may lie lower.", "binding": "It is split into C11H22HfN3 (bonded to the surface's Al and Ru) and H (bonded to the surface's Ru). Within the adsorbate 4 Hf–C and 1 C–H bonds opened.", "energy_from_the_same_zero_eV": {"r²SCAN+rVV10": -3.31, "rev-vdW-DF2": -2.84, "vdW-DF2": -1.05}}, "in_r²SCAN+rVV10": {"geometry": {"about": "A bond here is a distance within 0.4 Å of the sum of two covalent radii, or 0.3 Å with H.", "binding": "Its Hf is bonded to 1 Al and 1 Ru of the surface; 4 of its C are each bonded to 1 Ru of the surface; 2 of its N are each bonded to 1 Ru of the surface; 1 of its H is bonded to 1 Ru of the surface. Within the adsorbate 4 Hf–C bonds opened.", "bonds_to_the_surface": {"adsorbate Hf (which had bonds to 5 C and 3 N) to surface Ru": {"ang": [2.86], "bond_index_ICOBI": [0.34]}, "adsorbate C (which had bonds to 2 C, 1 H and 1 Hf) to surface Ru": {"ang": [2.18, 2.18, 2.23, 2.24], "bond_index_ICOBI": [0.47, 0.47, 0.38, 0.37]}, "adsorbate Hf (which had bonds to 5 C and 3 N) to surface Al": {"ang": [2.94], "bond_index_ICOBI": [0.17]}, "adsorbate N (which had bonds to 2 C and 1 Hf) to surface Ru": {"ang": [2.22, 2.25], "bond_index_ICOBI": [0.34, 0.33]}, "adsorbate H (which had bonds to 1 C) to surface Ru": {"ang": [2.07], "bond_index_ICOBI": [0.06]}}, "height_of_its_lowest_C_over_the_outermost_Al_and_Ru_ang": 2.01, "its_most_changed_bonds_free_and_adsorbed_ang": {"Hf–C": [[2.512, 4.596], [2.535, 4.616], [2.559, 3.417], [2.537, 3.373]], "Hf–N": [[2.036, 2.15], [2.042, 2.129], [2.047, 2.087]], "C–C": [[1.412, 1.518], [1.418, 1.516], [1.417, 1.486], [1.41, 1.438]]}, "largest_move_in_the_slab_but_for_H_ang": {"Ru": 0.25}, "shortest_distance_to_its_periodic_images_ang": 1.92}, "parts_of_the_energy_eV": {"straining_the_slab": 0.51, "straining_the_adsorbate": 4.61, "between_its_periodic_images_without_the_slab": -0.04, "joining_the_two_in_those_shapes": -8.2}, "rVV10's_term_within_the_whole_eV": -1.38, "bader_charges_e": {"net_on_the_adsorbate's_atoms": -0.73, "at_its_closest_bonds_before_and_after": {"adsorbate Hf (which had bonds to 5 C and 3 N)": [2.35, 2.21], "surface Al": [1.72, 1.87], "adsorbate C (which had bonds to 2 C, 1 H and 1 Hf)": [-0.15, -0.13], "adsorbate N (which had bonds to 2 C and 1 Hf)": [-1.25, -1.19]}}, "dipole_of_the_free_adsorbate_debye": 0.21, "work_function_clean_and_covered_eV": [4.82, 3.41], "d_band_centre_of_the_clean_site_from_the_fermi_level_eV": {"Ru": -0.92}, "structure": {"about": "In Å, from the slab's nearest atom, with z along the outward normal.", "cell_ang": [[11.907, 0.0, 0.0], [-5.954, 8.42, 0.0], [0.0, 0.0, 30.0]], "adsorbate": ["Hf -4.36 0.50 2.53", "C -4.46 2.78 2.49", "C -5.66 3.64 2.15", "C -5.23 5.00 2.00", "C -3.74 5.02 2.00", "C -3.27 3.67 2.17", "H -4.48 2.68 3.60", "H -6.60 3.43 2.66", "H -5.77 5.84 2.43", "H -3.24 5.88 2.43", "H -2.33 3.49 2.68", "C -6.35 -1.89 2.85", "N -6.24 -0.50 2.40", "C -7.37 0.25 2.95", "H -6.34 -1.95 3.95", "H -7.28 -2.35 2.50", "H -5.54 -2.51 2.45", "H -7.22 1.33 2.83", "H -8.30 0.00 2.41", "H -7.52 0.03 4.01", "C -3.17 1.11 5.15", "N -4.31 0.40 4.62", "C -5.09 -0.13 5.71", "H -2.57 1.57 4.35", "H -3.47 1.93 5.82", "H -2.49 0.45 5.71", "H -5.40 0.66 6.41", "H -5.99 -0.63 5.35", "H -4.52 -0.87 6.30", "C -1.12 0.14 2.66", "N -2.42 -0.40 2.32", "C -2.56 -1.74 2.91", "H -0.29 -0.31 2.02", "H -1.09 1.22 2.54", "H -0.83 -0.11 3.69", "H -3.58 -2.11 2.81", "H -2.31 -1.70 3.98", "H -1.92 -2.49 2.41"], "nearest_atoms_of_the_slab": ["Ru 0.00 0.00 0.00", "Ru -5.97 4.18 0.06", "Ru -2.95 4.20 0.07", "Ru -2.88 -0.09 0.16", "Ru -5.97 -0.10 0.21", "Al -4.46 6.30 -0.07", "Ru -8.91 -0.01 -0.06", "Al -4.45 2.04 0.03", "Al -1.45 -2.17 -0.14", "Al -7.44 -2.16 -0.12", "Al -1.52 2.11 -0.07", "Al -4.43 -2.13 -0.10", "Al -7.38 2.06 -0.04", "Ru -5.92 -4.24 -0.07", "Ru -2.96 -4.26 -0.07", "Al 1.50 2.08 -0.02"]}}, "as_the_other_functionals_relaxed_it": {"rev-vdW-DF2": {"lattice_longer_by_percent": 0.5, "binding": "Its Hf is bonded to 1 Al and 2 Ru of the surface; 4 of its C are each bonded to 1 Ru of the surface; 2 of its N are each bonded to 1 Ru of the surface. Within the adsorbate 4 Hf–C bonds opened.", "bond_from_its_Hf_to_Ru_ang": 2.88}, "vdW-DF2": {"lattice_longer_by_percent": 2.7, "binding": "4 of its C are each bonded to 1 Ru of the surface; 2 of its N are each bonded to 1 Ru of the surface; its Hf is bonded to 1 Al of the surface. Within the adsorbate 4 Hf–C bonds opened.", "bond_from_its_C_to_Ru_ang": 2.37}}, "orbital_levels_from_the_vacuum_eV": {"about": "An empty level within 1.2 eV of the vacuum is left out.", "r²SCAN+rVV10": {"free_adsorbate": {"highest_filled": -4.55}}}, "notes_on_the_results": {"doubts": ["It counts as whole, but has 4 Hf–C bonds stretched by over 18%, and so has gone part of the way to a reaction."]}, "runs_below": "They are those on the slab with its adsorbate, and any that ran out of memory. The references' had like inputs, and are left out with their warnings. The first steps were stopped after six on purpose, which the DFT code can call a failure.", "run_times": ["run in the DFT code that needed more memory: 83 s on 8 vCPUs (AMD EPYC).", "relaxations with a learned potential, and not DFT (102 atoms): 50 s on one shared H100.", "search for poses with the learned potential PET-MAD-S 1.6.0 and D3, 2 runs (102 atoms): 1,261 to 1,422 s each on 16 vCPUs (AMD EPYC).", "r²SCAN+rVV10 first steps from several poses in the DFT code, 5 runs (102 atoms): 532 to 1,030 s each on 8 vCPUs (AMD EPYC, Intel Xeon).", "r²SCAN+rVV10 relaxation, 4 runs (102 atoms): 178 to 590 s each on 8 vCPUs (AMD EPYC, Intel Xeon).", "r²SCAN+rVV10 single point, 2 runs (102 atoms): 276 to 718 s each on 8 vCPUs (AMD EPYC).", "rev-vdW-DF2 relaxation, 2 runs (102 atoms): 298 to 1,034 s each on 8 vCPUs (Intel Xeon).", "rev-vdW-DF2 single point, 2 runs (102 atoms): 70 to 91 s each on 8 vCPUs (AMD EPYC).", "vdW-DF2 relaxation, 2 runs (102 atoms): 922 to 1,042 s each on 8 vCPUs (AMD EPYC, Intel Xeon).", "vdW-DF2 single point, 2 runs (102 atoms): 116 to 117 s each on 8 vCPUs (AMD EPYC)."]}